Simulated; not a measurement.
{"subject": "Segregation of P to the coincidence interface of Ru(0001) with N-terminated wurtzite AlN(000-1)", "series": ["Guests at the coincidence interface of Ru(0001) with N-terminated wurtzite AlN(000-1), in which the guest changes", "P at the interfaces of Ru (hcp), in which the other material or the faces that meet changes"], "method": "Plane-wave PAW r²SCAN, at a cutoff of 510 eV, with no spin–orbit coupling, zero-point energy or entropy. The periodic cell has 156 sites and one guest for every 0.76 nm² of the interface, 9.4 Å from its images. Its size is fixed, and its second interface, whose atoms are held, is 15.0 Å away across the Ru. The learned potential PET-MAD proposed forms at the interface from 50 starts. r²SCAN relaxed 5 of those forms, mostly the likeliest to be lowest. The perfect crystal, in a cell of 96 sites, was searched likewise. The starts had the guest both on sites and in holes, and an atom that it replaces goes to the perfect crystal. A guest beside a vacancy wasn't tried, and a large one may lie lower there. Nor was it tried on the sites of the AlN or inside that, where it may lie lower. Relaxations ran to 0.015 eV/Å, looser than the program's default, on 6 k-points with a Gaussian smearing of 0.25 eV. Each energy is a single point on 31 k-points, at a smearing of 0.15 eV, with a search for lower electronic states, extrapolated to no smearing. In those the program solves a few k-points and interpolates to the rest, which isn't its default, and the search's trials take a coarser mesh. The other cells' meshes are about as dense. The other methods are such single points on r²SCAN's lowest structures, scaled to their own volume of Ru: PBEsol (480 eV, lengths × 0.9954) and RPBE (480 eV, lengths × 1.0116). Neighbours are an element's atoms up to 1.25 times as far as its nearest. A segregation energy is a form's energy less that of the guest's lowest form in the perfect crystal, so a negative one means that the interface binds it. Whether the guest would dissolve or precipitate isn't tested.", "known_errors": "In our tests on 6 cases at interfaces, twice the area moved the lowest segregation energy by 0.04 eV on average (8% of the mean size, and at most 0.11 eV), and the change in the work of separation by 0.07 eV on average (8% of the mean size, and at most 0.18 eV). Harder searches on other potentials found a form over 0.05 eV lower, in the bulk or at the interface, in none of 20 random cases, and on the faces in 4 of 20. None of those tests had a compound wire or SiO2. ", "lab_check": "Too few measurements could be compared to pass or fail our segregation energies at interfaces. Against the only one, a loosely measured enthalpy at Al's interface with Al₂O₃, r²SCAN bound the guest too weakly, by 57% of the measured size.", "clean_interface": {"method": "r²SCAN", "surface_cells_of_wire_and_partner": [4, 3], "angle_between_their_shortest_lattice_vectors_deg": 30.0, "wire_strain_percent": 0, "partner_principal_strains_percent": [0.5, 0.5], "wire_thickness_A": 15.0, "partner_thickness_A": 10.3, "wire_atoms_in_a_full_layer": 12, "wire_atoms_added_at_the_interface": 0, "wires_outer_layers": [{"atoms": 12, "spacing_from_the_partners_first_layer_A": 2.09}], "pairs_across_the_interface": {"Ru-Al": {"shortest_A": 2.83, "within_3.2_A": {"pairs_per_nm2": 11.8, "mean_A": 2.83}}, "Ru-N": {"shortest_A": 2.2, "within_2.6_A": {"pairs_per_nm2": 11.8, "mean_A": 2.2}}}, "work_of_separation_J_m2": 3.52, "work_of_parting_one_layer_within_the_wire_J_m2": 5.36, "found_by": "learned potentials' searches over translations and the number of the wire's atoms, with the lowest forms relaxed in r²SCAN. The orientation and termination were chosen, and the interface was kept sharp."}, "in_the_perfect_crystal": [{"form": "in place of Ru", "r²SCAN": {"site_without_the_guest": {"neighbours": "12 Ru at a mean 2.67 Å", "Voronoi_volume_A3": 13.5}, "guest_to_neighbours_A": {"Ru": [2.63, 2.63, 2.63, 2.63, 2.63, 2.64, 2.71, 2.71, 2.72, 2.72, 2.72, 2.72]}, "guest_Voronoi_volume_A3": 13.5, "largest_move_of_the_host_A": 0.02, "guest_Bader_charge_e": -0.37}}], "at_the_interface": [{"form": "in place of Ru, 1.1 Å from the plane (the roomiest site)", "such_places_per_nm2": 3.95, "r²SCAN": {"site_without_the_guest": {"neighbours": "9 Ru at a mean 2.65 Å, 3 N at a mean 2.80 Å and 3 Al at a mean 3.23 Å", "Voronoi_volume_A3": 13.7}, "guest_to_neighbours_A": {"Ru": [2.38, 2.38, 2.38, 2.42, 2.42, 2.42, 2.92, 2.92, 2.93], "N": [3.08, 3.08, 3.08]}, "guest_Voronoi_volume_A3": 13.2, "largest_move_of_the_host_A": 0.21, "guest_Bader_charge_e": -0.14, "segregation_energy_eV": -1.78}}, {"form": "in place of Ru, 1.0 Å from the plane", "such_places_per_nm2": 11.84, "r²SCAN": {"site_without_the_guest": {"neighbours": "1 N at a mean 2.20 Å, 9 Ru at a mean 2.67 Å and 3 Al at a mean 3.26 Å", "Voronoi_volume_A3": 13.3}, "guest_off_that_site_A": 0.52, "guest_to_neighbours_A": {"Ru": [2.33, 2.36, 2.38, 2.44, 2.47, 2.53, 2.8, 2.9], "N": [2.86, 3.21, 3.25], "Al": [2.98]}, "guest_Voronoi_volume_A3": 13.0, "largest_move_of_the_host_A": 0.66, "guest_Bader_charge_e": -0.21, "segregation_energy_eV": -1.15}}, {"form": "in place of Ru, 3.1 Å from the plane (the tightest site)", "such_places_per_nm2": 11.84, "r²SCAN": {"site_without_the_guest": {"neighbours": "12 Ru at a mean 2.65 Å", "Voronoi_volume_A3": 13.2}, "guest_to_neighbours_A": {"Ru": [2.39, 2.4, 2.47, 2.53, 2.54, 2.67, 2.67, 2.76, 2.85, 2.86, 2.9, 2.91]}, "guest_Voronoi_volume_A3": 13.0, "largest_move_of_the_host_A": 0.1, "guest_Bader_charge_e": -0.24, "segregation_energy_eV": 0.07}}, {"form": "in place of Ru, 3.1 Å from the plane", "such_places_per_nm2": 3.95, "r²SCAN": {"site_without_the_guest": {"neighbours": "12 Ru at a mean 2.66 Å", "Voronoi_volume_A3": 13.3}, "guest_off_that_site_A": 0.33, "guest_to_neighbours_A": {"Ru": [2.37, 2.37, 2.37, 2.67, 2.67, 2.67, 2.76, 2.77, 2.77, 2.92, 2.92, 2.93]}, "guest_Voronoi_volume_A3": 13.2, "largest_move_of_the_host_A": 0.04, "guest_Bader_charge_e": -0.22, "segregation_energy_eV": 0.13}}], "lowest_form": {"segregation_energy_eV": {"r²SCAN": -1.78, "PBEsol": -1.59, "RPBE": -1.7}, "agreement": "The methods agree on the sign. In r²SCAN, PBEsol and RPBE the interface binds the guest. They span 0.19 eV, or 11% of the largest."}, "cohesion": {"method": "The cell is parted between its two materials by 13 Å of vacuum, with a dipole correction, and relaxed. The change in the work of separation is the guest's energy on the faces less that in its lowest form at the interface (Rice and Wang's measure), so a positive one strengthens it and a negative one embrittles it. This is ideal brittle parting, with no plasticity, and it matters only as far as the guest gathers there. r²SCAN relaxed 4 of the potential's forms on the faces. The two materials stay joined at the cell's second interface.", "lab_check": "This sort missed its lab check, of the sign of a guest's effect on adhesion. With the guest in the lowest form that counted on either face, r²SCAN (in some cases r²SCAN+rVV10) had the right sign in 12 of 13 cases where it lowers a measured adhesion, and in 6 of 11 where it raises one (3 of 11 before we found values on oxides' faces unsound, and stopped counting them). With the guest kept on the wire's face those were 9 of 13 and 9 of 11. Most of the measurements are loose, and a bare face can be far more reactive than a real one.", "doubts": ["Some of these results are doubtful; see the notes after them."], "with_the_guest_on_the_face_of_the_wire": {"form": "added, 1.6 Å beyond the outermost plane of the face of Ru", "r²SCAN": {"guest_to_neighbours_A": {"Ru": [2.29, 2.29, 2.29]}, "largest_move_of_the_host_A": 0.14, "guest_Bader_charge_e": -0.19, "change_in_work_function_eV": 0.11, "segregation_energy_eV": -2.61}, "change_in_work_of_separation_eV_per_guest": {"r²SCAN": -0.82, "PBEsol": -0.77, "RPBE": -0.76}, "at_this_coverage": {"r²SCAN": {"J_m2": -0.17, "percent_of_the_clean_work": -4.9}}, "agreement": "The methods agree on the sign. In r²SCAN, PBEsol and RPBE it lowers the work of this parting, which isn't the easiest. They span 0.06 eV, or 7% of the largest."}, "with_the_guest_on_the_face_of_the_other_material": {"form": "added, 1.1 Å beyond the outermost plane of the face of AlN", "r²SCAN": {"guest_to_neighbours_A": {"N": [1.8, 1.86, 1.86]}, "largest_move_of_the_host_A": 0.38, "guest_Bader_charge_e": 1.81, "change_in_work_function_eV": 0.47, "segregation_energy_eV": -3.17}, "change_in_work_of_separation_eV_per_guest": {"r²SCAN": -1.39, "PBEsol": -2.38, "RPBE": -1.68}, "at_this_coverage": {"r²SCAN": {"J_m2": -0.29, "percent_of_the_clean_work": -8.3}}, "agreement": "The methods agree on the sign. In r²SCAN, PBEsol and RPBE it lowers the work of separation of the interface. They span 0.99 eV, or 42% of the largest."}, "notes_on_the_results": {"doubts": ["In r²SCAN, PBEsol and RPBE, on the faces, the cell without the guest is magnetic, and the guest can change its moments."]}}, "structure": {"about": "The lowest form at the interface, relaxed in r²SCAN, in Å, from the guest outwards. The interface is normal to z.", "cell": [[8.113, 4.684, 0.0], [-8.113, 4.684, 0.0], [0.0, 0.0, 25.293]], "atoms": "P 0.00 0.00 0.00; Ru -2.35 -0.01 0.39; Ru 1.17 2.04 0.39; Ru 1.18 -2.03 0.39; Ru -0.04 -1.59 -1.83; Ru -1.36 0.83 -1.83; Ru 1.40 0.76 -1.83; Ru -1.44 -2.52 0.35; Ru 2.90 0.01 0.35; Ru -1.46 2.51 0.35; N 0.91 1.59 2.47; N -1.83 0.00 2.47; N 0.92 -1.59 2.47; Al 1.79 0.00 2.98; Al -0.90 1.55 2.98; Al -0.89 -1.55 2.98; Ru -2.69 -1.55 -1.70; Ru 0.00 3.11 -1.70; Ru 2.69 -1.56 -1.70; Ru 0.00 0.00 -3.88; N 3.58 -0.01 2.42; N -1.79 3.11 2.42; N -1.80 -3.10 2.42; Ru -4.01 0.75 -1.71; Ru 1.36 -3.84 -1.71; Ru 2.65 3.10 -1.71; Ru 4.07 0.83 -1.74; Al 1.81 3.13 2.98; Al -3.61 0.00 2.98; Al 1.80 -3.13 2.98; Ru -4.14 -2.17 0.35; Ru -4.16 2.19 0.35; Ru 1.34 2.35 -3.87; Ru -2.71 -0.01 -3.87; Ru 1.37 -2.34 -3.87; Ru -1.39 -2.36 -3.89; Ru -1.35 2.38 -3.89; Ru 2.74 -0.02 -3.89; N 1.80 0.00 4.89; N -0.90 1.56 4.89; N -0.90 -1.56 4.89; N -4.50 -1.57 2.41; N -4.51 1.57 2.41; Ru 5.41 0.00 0.25; Ru -5.41 0.00 0.29; Al 4.51 1.56 2.97; Al 4.51 -1.56 2.97; Al 0.90 1.57 5.45; Al -1.81 0.00 5.45; Al 0.90 -1.57 5.45; Ru 5.36 -1.57 -1.74; Ru -4.06 -2.32 -3.84; Ru -4.07 2.33 -3.84; N 1.81 3.13 4.88; N -3.62 0.00 4.88; N 1.81 -3.13 4.88; Ru 0.00 -1.57 -6.01; Ru 1.36 0.78 -6.01; Ru -1.36 0.78 -6.01; Al -1.80 3.12 5.45; Al 3.60 0.00 5.45; Al -1.80 -3.12 5.45; Ru -5.41 0.00 -3.84; Ru 5.41 0.00 -3.85; Ru 0.00 3.13 -6.00; Ru 2.71 -1.56 -6.00; Ru -2.71 -1.56 -6.00; N 4.51 1.56 4.87; N 4.51 -1.56 4.87; Ru 6.80 0.75 -1.74; Al -4.51 -1.56 5.46; Al -4.51 1.56 5.46; Ru -4.06 0.78 -6.01; Ru 4.06 0.79 -6.01; N -1.80 0.00 7.36; N 0.90 -1.56 7.36; N 0.90 1.56 7.36; N -7.22 -0.01 2.41; Al 7.21 0.00 2.97; Ru -7.92 -0.02 0.35; Ru 0.00 0.00 -8.13; Al -0.90 -1.56 7.93; Al -0.90 1.56 7.93; Al 1.81 0.00 7.93; N -1.80 -3.12 7.36; N -1.80 3.13 7.36; N 3.61 0.00 7.36; Ru 5.40 -1.56 -6.01; Ru -5.41 -1.56 -6.01; Ru -1.35 -2.33 -8.15; Ru 2.70 0.00 -8.15; Ru -1.35 2.34 -8.15; Ru 1.36 -2.35 -8.15; Ru 1.36 2.35 -8.15; Ru -2.71 0.00 -8.15; N 7.21 0.00 4.87; Al -3.60 0.00 7.93; Al 1.80 3.12 7.93; Al 1.80 -3.12 7.93; N -4.51 -1.56 7.36; N -4.51 1.56 7.36; Ru -8.10 0.00 -3.84; Al -7.21 0.00 5.46; Ru -6.76 0.78 -6.01; Ru 6.76 0.78 -6.01; Al 4.51 -1.56 7.93; Al 4.51 1.56 7.93; Ru 4.06 2.34 -8.15; Ru 4.06 -2.33 -8.15; Ru 5.41 0.00 -8.14; Ru -5.41 0.00 -8.14; N -0.90 -1.57 9.84; N -0.90 1.57 9.84; N 1.81 0.00 9.84; N -7.21 0.00 7.36; Ru -1.36 0.76 -10.26; Ru 1.34 0.80 -10.26; Ru 0.02 -1.55 -10.27; N -3.60 0.00 9.84; N 1.80 -3.12 9.84; N 1.80 3.12 9.84; Al -1.78 0.00 10.46; Al 0.89 -1.54 10.46; Al 0.89 1.55 10.46; Ru -2.70 -1.56 -10.26; Ru 2.71 -1.56 -10.26; Ru 0.00 3.12 -10.26; Al 7.21 0.00 7.93; N 4.50 -1.57 9.84; N 4.50 1.57 9.84; Ru -1.37 -3.89 -10.26; Ru 4.05 0.76 -10.26; Ru -2.68 3.13 -10.26; Al -1.81 -3.14 10.46; Ru -4.07 0.80 -10.26; Al -1.81 3.14 10.46; Al 3.63 0.00 10.46; Ru 8.11 0.00 -8.15; Al -4.52 -1.54 10.46; Al -4.52 1.55 10.46; Ru -5.39 -1.56 -10.26; N 7.22 0.00 9.84; Ru -6.77 0.76 -10.26; Ru 0.00 0.00 -12.36; Ru -1.36 -2.33 -12.34; Ru -1.34 2.34 -12.34; Ru 2.70 -0.01 -12.34; Ru -2.71 -0.01 -12.34; Ru 1.36 -2.34 -12.34; Ru 1.35 2.35 -12.34; Al -7.19 0.00 10.46; Ru -4.04 -2.34 -12.34; Ru 4.05 -2.33 -12.34; Ru -0.01 4.68 -12.34; Ru -5.41 0.00 -12.36; Ru 5.41 0.00 -12.36"}, "run_times": ["relaxations with the learned potential PET-MAD, which propose the guest's sites, 3 runs (96 to 156 atoms): 162 to 381 s each on 16 vCPUs (AMD EPYC).", "r²SCAN relaxation, 12 runs (96 to 157 atoms): 80 to 1,000 s each on 8 vCPUs (AMD EPYC, AMD EPYC 9755, Intel Xeon).", "r²SCAN single point, with a search for lower electronic states, in the DFT code, 2 runs (96 atoms): 664 to 956 s each on 8 vCPUs (AMD EPYC).", "PBEsol stresses of the perfect crystal, for its lattice, in the DFT code (2 atoms): 13 s on 16 vCPUs (AMD EPYC).", "PBEsol single point, with a search for lower electronic states, in the DFT code, 2 runs (96 atoms): 578 to 718 s each on 8 vCPUs (AMD EPYC).", "RPBE stresses of the perfect crystal, for its lattice, in the DFT code (2 atoms): 13 s on 16 vCPUs (AMD EPYC).", "RPBE single point, with a search for lower electronic states, in the DFT code, 2 runs (96 atoms): 581 to 588 s each on 8 vCPUs (AMD EPYC).", "r²SCAN single point, with a search for lower electronic states, in the DFT code, 5 runs (156 atoms): 894 to 2,374 s each on 16 vCPUs (AMD EPYC 9755, Intel Xeon).", "PBEsol single point, with a search for lower electronic states, in the DFT code, 2 runs (156 atoms): 506 to 1,103 s each on 16 vCPUs (AMD EPYC, Intel Xeon).", "RPBE single point, with a search for lower electronic states, in the DFT code, 2 runs (156 atoms): 441 to 458 s each on 16 vCPUs (AMD EPYC, Intel Xeon).", "r²SCAN relaxation, 4 runs (156 to 157 atoms): 940 to 2,225 s each on 16 vCPUs (AMD EPYC, Intel Xeon).", "r²SCAN relaxation, 2 runs (156 to 157 atoms): 56 to 81 s each on one H100.", "r²SCAN single point, with a search for lower electronic states, in the DFT code (156 atoms): 125 s on one H200.", "r²SCAN single point, with a search for lower electronic states, in the DFT code, 3 runs (156 to 157 atoms): 128 to 169 s each on one H100.", "PBEsol single point, with a search for lower electronic states, in the DFT code, 3 runs (156 to 157 atoms): 66 to 118 s each on one H100.", "PBEsol single point, with a search for lower electronic states, in the DFT code (156 atoms): 87 s on one H200.", "RPBE single point, with a search for lower electronic states, in the DFT code, 3 runs (156 to 157 atoms): 71 to 116 s each on one H100.", "RPBE single point, with a search for lower electronic states, in the DFT code (156 atoms): 95 s on one H200."]}